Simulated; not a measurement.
{"formula": "Pd3Pt2In4", "space_group": "C2/m", "property": "plasma frequency and Fermi velocity", "method": {"name": "r²SCAN", "program": "The DFT code and BoltzTraP2 26.3.1", "known_error": "In our tests on 28 metals, its plasma frequencies missed the measured ones by 13% in the median and were mostly too high, most of all in the magnets Fe and FeSn, at 1.7 and 2.6 times the measured."}, "notes": ["BoltzTraP2 interpolated the bands from 2684 irreducible k-points. The sums over the Fermi surface are at 300 K, without spin–orbit coupling. The plasma frequency is Drude's, unscreened. All electrons are taken to have one mean free path λ, which isn't calculated. Correlations that make electrons heavier are left out."], "values": {"plasma_frequency_eV": 6.31, "rms_fermi_velocity_1e5_m_per_s": 9.97, "resistivity_times_mean_free_path_1e-16_ohm_m2": 12.7, "lowest_plasma_frequency_eV": 5.32, "highest_plasma_frequency_eV": 7.72, "resistivity_times_mean_free_path_along_best_axis_1e-16_ohm_m2": 8.7, "resistivity_times_mean_free_path_along_worst_axis_1e-16_ohm_m2": 16.9}, "structure": {"cell": {"a": 8.712, "b": 4.167, "c": 8.765, "beta": 101.78}, "sites": [["Pd", "2a", 0, 0, 0], ["Pd", "4i", 0.3394, 0, 0.4313], ["Pt", "4i", 0.3286, 0, 0.7912], ["In", "4i", 0.0246, 0, 0.3421], ["In", "4i", 0.3404, 0, 0.1154]], "relaxed_in": "r²SCAN", "starting_structure": "a calculated one from the Alexandria database"}, "ground_state": {"method": "r²SCAN", "program": "dft", "energy_above_hull_meV_per_atom": 87, "magnetic_order": "none"}, "notes_on_the_results": {"notes": ["The plasma frequency is 7.72 eV at 19° from [10−1], 5.61 along b and 5.32 at 18° from [101], with a root mean square of 6.31. On their own k-mesh, these sums have 0.26 states per eV and atom at the Fermi level.", "The resistivity times λ is 8.70 × 10⁻¹⁶ Ω m² at 19° from [10−1], 16.1 along b and 16.9 at 19° from [101], with a harmonic mean of 12.7."]}, "run_times": {"this_property": ["r²SCAN single point with band energies, 9 runs (9 atoms, 300 k-points): from 10 s (bands at 148 k-points) to 41 s (bands at 1,024 k-points) on 16 vCPUs, summing to 3.4 min.", "BoltzTraP2, band interpolation and Boltzmann transport, 4 runs (9 atoms, 6 bands): from 12 s (352 irreducible k-points) to 39 s (2,684 irreducible k-points) on 4 vCPUs (Intel Xeon), summing to 78 s.", "Together these used 59 vCPU-minutes."]}}